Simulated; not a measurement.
{"material": "amorphous SiO₂/largely crystalline HfO₂ with an oxide layer of 50% Cs and 50% Gd", "family": "dipole layers between amorphous silica and largely crystalline hafnia", "design": {"dopant": "Gd", "codopant": "Cs", "share": 50}, "added_cations_1e14_per_cm2": {"Cs": 3.63, "Gd": 3.63}, "method": "Learned potentials made this structure. NEP89 quenched the two films, and PET-MAD relaxed them, and then, with every mass set to 25 u, melted the middle of the stack at 5000 K, held it at 3200 K for 4.5 ps, cooled it to 1400 K in 9 ps and then to 100 K, and relaxed it. r²SCAN in VASP at 420 eV (PAW, Γ point, dipole correction) then relaxed it for up to 12 steps, towards 0.12 eV/Å. Atoms tagged 0 stayed where the potentials put them, and those tagged 2 moved as one body. A threshold shift is the vacuum step of a blank, which is the same stack with a layer of HfO₂, less this stack's. The learned potential is poor for open 4f shells, so it melted Y in place of Gd, and only the DFT relaxation tells the two apart. There Gd is trivalent, with its 4f electrons held in the core, so their levels are left out of the gap. Our DFT code has no PAW file of Eu, Gd or Yb with 4f in the core, so VASP calculated these cells. The undoped ones are our DFT code's.", "check_against_measurements": "This method missed its check: for six elements, differences between mean shifts were 0.32 V off, where 0.25 was allowed and predicting no change gives 0.44. That supports a large change's direction, and not its size. The other quantities are unchecked. No measured shift was compared for Cs. Measured with Gd alone, in other stacks: about −0.35 V from a cap of unknown dose, though +0.11 V without the gate's silicon overlayer (Caraveo-Frescas et al., Applied Physics Letters, 2012).", "limits": "There is no silicon channel, gate metal or fixed charge, and the layer was put at the interface by hand. The potentials have no explicit long-range electrostatics. PET-MAD's energies favour large dipoles more than r²SCAN's do, so it probably exaggerates differences between layers. The slab's free faces can set its gap. The melt's height is fixed by an assumed volume for each oxide, which the added thickness mostly repeats.", "note": "This is one small glass. Its step scatters from glass to glass by 0.6 to 1.2 V, depending on the layer, so only the mean of many is a prediction. A state's shares are of its weight inside VASP's PAW spheres, and another division would give other shares.", "zero_of_the_shifts": "The blank only adds HfO₂ to HfO₂, which should shift nothing, yet its vacuum step lies 0.26 ± 0.05 V from that of the stack with no layer, for an unknown cause. So the zero of these shifts is unsure by about that much, and those from the blank were mostly more negative than the measured ones.", "threshold_shift_of_all_cells_V": {"mean": -1.103, "standard_error": 0.09, "cells": 126, "mean_from_the_stack_with_no_layer": -0.842}, "r2SCAN": {"vacuum_step_hafnia_less_silica_eV": 2.611, "slab_gap_eV": 1.846, "highest_filled_state_shares": {"O": 0.95, "Si": 0.0, "Hf": 0.05, "Cs": 0.0, "Gd": 0.0}, "lowest_empty_state_shares": {"O": 0.53, "Si": 0.44, "Hf": 0.0, "Cs": 0.03, "Gd": 0.0}, "threshold_shift_V": -4.111, "largest_force_left_eV_per_angstrom": 0.363, "dopants": {"Cs": {"effective_coordination_number": 7.66, "oxygen_bond_angstrom": 3.159, "share_of_its_oxygens_on_Si": 0.62, "share_of_its_oxygens_on_Hf": 0.47}, "Gd": {"effective_coordination_number": 4.47, "oxygen_bond_angstrom": 2.207, "share_of_its_oxygens_on_Si": 0.41, "share_of_its_oxygens_on_Hf": 0.65}}, "Si_O_Si_bridges": 42, "oxygens_on_one_Si": 12, "O_O_bonds": 0}, "structure_from_the_learned_potentials": {"cell_angstrom": [10.5, 10.5, 30.0], "elements": "O Si O O O O Si O O O Si O O O Si O O Si O Si O Si O O O Si O Si Si O Si Si O O O O Si O O O O O Si O O O O O Si Si Si Si O O O O O O O O Si O O Si Si Si O O Si O Si O O Hf O Hf Hf Hf Hf O Hf O Hf Hf O O Hf O Hf O Hf O Hf O O Hf O O O Hf O Hf O O O O O O O O O O Hf O O O O O O O O O O O Hf Hf Hf O Hf O O Hf O O O O Hf O Hf O Hf O O O O Cs O O Cs Cs O O O O Gd Gd Gd O Cs Gd", "tags": "0101000010011010010001010111010000100011110111101101010110111110100100111122112212211212121122221111122122211221212221111222122111121211122221211111111111111111", "positions_angstrom": [[2.121, 7.28, 5.318], [5.501, 8.498, 9.881], [10.264, 1.556, 8.053], [7.434, 1.057, 17.398], [2.691, 8.242, 7.808], [8.355, 8.876, 6.873], [4.831, 10.38, 6.202], [0.05, 10.174, 6.093], [9.551, 2.544, 13.467], [6.27, 8.581, 8.441], [0.687, 0.964, 6.83], [3.917, 8.271, 10.06], [1.379, 2.585, 10.051], [10.127, 7.461, 5.69], [2.729, 7.588, 10.978], [0.096, 8.623, 8.105], [5.405, 4.219, 6.468], [6.202, 5.7, 10.047], [1.073, 3.748, 7.658], [0.381, 2.865, 8.813], [3.674, 9.359, 5.624], [10.056, 4.067, 13.195], [3.021, 3.514, 5.795], [4.119, 10.494, 12.644], [0.8, 4.905, 5.334], [7.231, 2.672, 17.256], [7.697, 2.937, 11.161], [7.425, 0.078, 16.093], [0.868, 6.426, 5.902], [7.734, 5.254, 9.812], [1.425, 3.586, 6.083], [3.498, 0.993, 8.425], [4.831, 1.484, 5.728], [4.603, 10.494, 7.794], [5.556, 1.777, 11.308], [6.742, 6.724, 6.711], [9.913, 8.779, 6.643], [4.023, 2.496, 8.027], [3.55, 0.716, 10.009], [3.324, 3.652, 11.451], [7.702, 0.897, 12.706], [0.946, 4.048, 12.351], [6.857, 8.356, 6.955], [5.572, 4.81, 11.194], [3.381, 6.239, 11.511], [9.601, 3.6, 9.502], [6.265, 7.243, 10.58], [1.055, 6.288, 7.521], [4.152, 4.909, 11.998], [8.597, 4.156, 10.653], [1.317, 7.613, 8.411], [9.084, 0.974, 13.623], [0.813, 2.128, 5.68], [10.191, 10.4, 13.212], [2.126, 0.716, 7.572], [2.064, 8.446, 12.113], [6.001, 10.469, 15.349], [6.137, 9.443, 5.959], [6.173, 2.907, 13.606], [1.477, 7.256, 9.948], [4.651, 0.452, 11.232], [1.982, 1.685, 12.543], [4.506, 5.082, 13.532], [5.452, 5.758, 7.082], [6.773, 2.191, 12.304], [3.242, 7.932, 6.29], [4.287, 6.706, 6.475], [5.796, 9.88, 10.637], [4.372, 2.923, 6.484], [5.309, 5.519, 8.688], [1.882, 2.942, 11.612], [9.141, 4.837, 12.011], [0.933, 4.781, 20.879], [7.854, 5.624, 19.39], [2.544, 3.36, 22.661], [4.294, 4.774, 23.146], [4.078, 5.818, 17.918], [5.748, 4.468, 15.02], [4.294, 10.022, 23.16], [6.049, 5.886, 22.866], [6.135, 9.509, 20.436], [9.543, 3.356, 22.664], [0.794, 4.772, 23.146], [2.431, 8.744, 20.288], [0.809, 7.804, 19.337], [2.544, 0.634, 22.864], [0.516, 5.815, 19.097], [4.293, 8.648, 24.632], [9.562, 8.654, 20.502], [7.79, 3.399, 24.619], [6.522, 7.854, 17.746], [4.418, 4.59, 21.09], [9.545, 2.106, 24.248], [2.543, 8.608, 22.676], [4.291, 3.402, 24.617], [0.795, 10.02, 23.16], [5.965, 5.856, 18.499], [4.227, 4.872, 16.217], [9.444, 4.705, 18.483], [9.106, 5.197, 16.321], [9.316, 9.532, 18.781], [7.796, 4.772, 23.15], [0.794, 6.206, 24.677], [5.749, 1.242, 20.232], [4.295, 0.963, 24.677], [6.041, 3.362, 22.662], [6.042, 8.61, 22.677], [5.556, 9.523, 18.48], [0.268, 6.38, 17.003], [0.795, 0.962, 24.678], [0.797, 3.401, 24.617], [8.642, 0.612, 15.15], [2.545, 7.353, 24.256], [2.502, 10.067, 18.849], [7.8, 6.206, 24.68], [9.544, 0.629, 22.869], [6.046, 0.634, 22.866], [7.304, 5.585, 15.35], [7.482, 4.545, 20.986], [5.944, 2.835, 16.249], [3.433, 7.527, 18.962], [9.546, 5.884, 22.862], [9.542, 8.606, 22.675], [4.294, 6.207, 24.676], [5.92, 3.251, 20.448], [7.793, 10.02, 23.162], [6.045, 2.11, 24.247], [2.296, 1.933, 20.125], [2.666, 3.803, 20.443], [9.352, 6.644, 20.24], [7.954, 9.965, 21.081], [2.545, 2.111, 24.246], [4.167, 9.8, 20.951], [2.543, 5.886, 22.861], [10.04, 4.95, 14.518], [2.362, 4.966, 18.722], [3.897, 1.132, 19.244], [7.795, 0.961, 24.682], [9.546, 7.352, 24.256], [0.795, 8.648, 24.632], [6.046, 7.355, 24.257], [7.776, 9.032, 16.481], [7.79, 8.646, 24.633], [2.894, 10.107, 15.229], [7.082, 3.382, 18.717], [9.453, 7.917, 11.723], [4.022, 0.999, 17.273], [8.281, 6.797, 17.518], [7.347, 1.27, 8.711], [9.747, 1.886, 19.94], [7.012, 7.781, 19.767], [4.333, 3.157, 19.14], [8.502, 3.319, 16.502], [0.736, 9.682, 21.068], [3.632, 9.276, 17.174], [9.855, 8.378, 17.207], [1.924, 10.232, 13.293], [4.847, 7.474, 16.707], [5.521, 8.052, 13.733], [4.439, 1.315, 15.229]]}, "structure_after_r2SCAN": {"cell_angstrom": [10.5, 10.5, 30.0], "elements": "O Si O O O O Si O O O Si O O O Si O O Si O Si O Si O O O Si O Si Si O Si Si O O O O Si O O O O O Si O O O O O Si Si Si Si O O O O O O O O Si O O Si Si Si O O Si O Si O O Hf O Hf Hf Hf Hf O Hf O Hf Hf O O Hf O Hf O Hf O Hf O O Hf O O O Hf O Hf O O O O O O O O O O Hf O O O O O O O O O O O Hf Hf Hf O Hf O O Hf O O O O Hf O Hf O Hf O O O O Cs O O Cs Cs O O O O Gd Gd Gd O Cs Gd", "tags": "0101000010011010010001010111010000100011110111101101010110111110100100111122112212211212121122221111122122211221212221111222122111121211122221211111111111111111", "positions_angstrom": [[2.121, 7.28, 5.318], [5.496, 8.409, 9.889], [10.264, 1.556, 8.053], [7.394, 0.989, 17.338], [2.691, 8.242, 7.808], [8.355, 8.876, 6.873], [4.831, 10.38, 6.202], [0.05, 10.174, 6.093], [9.601, 2.421, 13.408], [6.27, 8.581, 8.441], [0.687, 0.964, 6.83], [3.926, 8.094, 10.031], [1.44, 2.622, 9.993], [10.127, 7.461, 5.69], [2.752, 7.377, 10.949], [0.096, 8.623, 8.105], [5.405, 4.219, 6.468], [6.204, 5.627, 10.052], [1.073, 3.748, 7.658], [0.381, 2.865, 8.813], [3.674, 9.359, 5.624], [10.089, 3.949, 13.174], [3.021, 3.514, 5.795], [4.085, 10.53, 12.635], [0.8, 4.905, 5.334], [7.232, 2.609, 17.173], [7.747, 2.837, 11.07], [7.385, 0.009, 16.04], [0.868, 6.426, 5.902], [7.734, 5.199, 9.789], [1.425, 3.586, 6.083], [3.498, 0.993, 8.425], [4.831, 1.484, 5.728], [4.603, 10.494, 7.794], [5.618, 1.697, 11.223], [6.742, 6.724, 6.711], [9.913, 8.779, 6.643], [4.023, 2.496, 8.027], [3.539, 0.678, 9.995], [3.407, 3.362, 11.644], [7.716, 0.83, 12.648], [1.001, 3.955, 12.353], [6.857, 8.356, 6.955], [5.576, 4.663, 11.13], [3.292, 5.903, 11.22], [9.619, 3.617, 9.457], [6.289, 7.17, 10.584], [1.055, 6.288, 7.521], [4.165, 4.748, 11.963], [8.6, 4.099, 10.616], [1.317, 7.613, 8.411], [9.079, 0.871, 13.596], [0.813, 2.128, 5.68], [10.143, 10.226, 13.246], [2.126, 0.716, 7.572], [2.27, 8.155, 12.22], [5.98, 10.448, 15.251], [6.137, 9.443, 5.959], [6.238, 2.959, 13.47], [1.437, 7.272, 9.953], [4.643, 0.425, 11.221], [1.752, 1.455, 12.361], [4.527, 5.124, 13.457], [5.452, 5.758, 7.082], [6.812, 2.136, 12.239], [3.242, 7.932, 6.29], [4.287, 6.706, 6.475], [5.732, 9.788, 10.653], [4.372, 2.923, 6.484], [5.309, 5.519, 8.688], [1.88, 2.812, 11.603], [9.178, 4.714, 11.978], [0.935, 4.691, 20.769], [7.855, 5.546, 19.325], [2.546, 3.254, 22.548], [4.296, 4.668, 23.034], [4.092, 5.715, 17.864], [5.776, 4.439, 14.944], [4.296, 9.916, 23.048], [6.05, 5.78, 22.754], [6.141, 9.416, 20.363], [9.545, 3.251, 22.552], [0.796, 4.666, 23.034], [2.426, 8.626, 20.248], [0.816, 7.713, 19.231], [2.546, 0.528, 22.752], [0.523, 5.724, 19.025], [4.295, 8.542, 24.519], [9.559, 8.553, 20.428], [7.792, 3.293, 24.507], [6.515, 7.764, 17.695], [4.416, 4.501, 20.979], [9.547, 2.0, 24.136], [2.545, 8.502, 22.564], [4.292, 3.296, 24.505], [0.797, 9.914, 23.048], [5.972, 5.78, 18.438], [4.25, 4.789, 16.138], [9.444, 4.635, 18.389], [9.12, 5.126, 16.289], [9.288, 9.436, 18.707], [7.798, 4.666, 23.037], [0.795, 6.1, 24.565], [5.745, 1.156, 20.163], [4.296, 0.857, 24.564], [6.043, 3.256, 22.55], [6.043, 8.504, 22.564], [5.555, 9.421, 18.409], [0.272, 6.279, 16.901], [0.796, 0.856, 24.566], [0.799, 3.295, 24.505], [8.607, 0.569, 15.114], [2.546, 7.247, 24.143], [2.507, 9.962, 18.83], [7.801, 6.1, 24.568], [9.546, 0.523, 22.756], [6.048, 0.529, 22.754], [7.34, 5.533, 15.216], [7.486, 4.452, 20.885], [5.968, 2.786, 16.135], [3.433, 7.412, 18.9], [9.547, 5.778, 22.75], [9.544, 8.5, 22.563], [4.296, 6.101, 24.563], [5.911, 3.158, 20.367], [7.794, 9.914, 23.05], [6.046, 2.004, 24.135], [2.282, 1.841, 20.044], [2.665, 3.705, 20.355], [9.366, 6.557, 20.129], [7.958, 9.855, 20.979], [2.547, 2.005, 24.133], [4.166, 9.702, 20.851], [2.545, 5.78, 22.749], [10.059, 4.875, 14.457], [2.363, 4.876, 18.628], [3.881, 1.018, 19.223], [7.796, 0.855, 24.569], [9.548, 7.246, 24.143], [0.796, 8.542, 24.519], [6.048, 7.249, 24.145], [7.728, 8.957, 16.398], [7.791, 8.54, 24.521], [2.849, 10.016, 15.175], [7.062, 3.317, 18.625], [9.397, 7.575, 12.441], [4.005, 0.889, 17.242], [8.275, 6.711, 17.412], [7.432, 1.063, 8.82], [9.736, 1.795, 19.896], [7.032, 7.687, 19.689], [4.324, 3.038, 19.067], [8.506, 3.248, 16.411], [0.736, 9.568, 20.963], [3.578, 9.146, 17.138], [9.87, 8.313, 17.127], [1.908, 10.053, 13.248], [4.86, 7.365, 16.648], [5.472, 8.028, 13.77], [4.369, 1.289, 15.242]]}, "run_times": ["melt and quench of 2 cells with the learned potential PET-MAD, 64 runs (160 atoms): 2,176 to 5,678 s each on 4 vCPUs (AMD EPYC, Intel Xeon).", "r²SCAN relaxation in VASP, 126 runs (160 atoms): 1,190 to 7,216 s each on 16 vCPUs (AMD EPYC, Intel Xeon).", "HSE06 single point in VASP, 4 runs (160 atoms): 1,273 to 1,780 s each on 16 vCPUs (AMD EPYC, Intel Xeon)."]}